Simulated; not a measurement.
{"step": "SiN* → N* + Si*", "face": "Ir(111)", "about": "Part of a survey of atoms and small clusters of C, B, Si and P, some with N or O, which a precursor or co-reactant might leave in the thermal atomic layer deposition of Ir on itself. The slab was cut from the crystal at rev-vdW-DF2's lattice (a = 3.859 Å), and is 11.1 Å thick, with its lowest 67% of atoms held. In rev-vdW-DF2's tests of this slab with Cl, CO and an adatom, a finer k-mesh than the energies' moved an energy of adsorption by up to 0.02 eV (1.0%), a wider cell (where the site was the same) by 0.05 eV (2.3%), and more held layers by 0.06 eV (2.9%), where the percentages are of those energies' mean size.", "method": "Plane-wave PAW DFT in our DFT code. rev-vdW-DF2 made the structures and vibrations, from starts that learned potentials proposed, and r²SCAN+rVV10, optB88-vdW and RPBE are single points on those structures. optB88-vdW is close kin to rev-vdW-DF2, so their agreement shows little, and RPBE has no dispersion, so it binds large fragments too weakly. A star marks what is adsorbed. Each fragment is alone in its cell on a clean face, where a film that grows is crowded and rough. Energies are electronic, with no zero-point energy unless they say so. The slab is Ir96, with its lowest 64 atoms held, in a cell of 1.03 nm² by 27.5 Å, with a dipole correction. Its k-mesh is 2×2 shifted for structures and 3×3 shifted for energies, which are extrapolated from a Gaussian smearing of 0.2 eV. Each energy had a search for lower electronic states. rev-vdW-DF2's also tested for a magnet, and the other methods have spin only where it found one. Wavenumbers are with the slab held still, so by the reduced mass the stretch of a bond to one of its atoms is too low, by up to about half where that atom is much the lighter. Reactants and products are each at their lowest found, and apart, from runs that aren't among those timed here. Atoms count as bonded within 1.22 times the sum of their covalent radii plus 0.1 Å, and hollows of different stacking aren't told apart.", "search": "The learned potential PET-MAD began 18 scans and 40 guesses with the bonds half made, and refined the lowest, which it also tried at 24 other places. Another learned potential climbed from 32 copies of the lowest tops. DFT tried 2 of the lowest paths, and a lower one may exist. Moves between sites and conformers are taken to be faster than the step. One calculator jumped between all these structures, which is the likely cause of any warning on its trajectory's energy.", "known_errors": ["Against 15 barriers of small molecules on Ru, Rh, Ir and NiAl, derived from measurements (three are those of functionals that match molecular beams, one of them RPBE), the mean absolute error was 0.41 eV (46% of the mean size) in rev-vdW-DF2, 0.50 (55%) in r²SCAN+rVV10, 0.35 (39%) in optB88-vdW and 0.16 (18%) in RPBE. On average rev-vdW-DF2 put the 7 from the gas 0.56 eV (77%) too low, the 5 splittings on the surface 0.29 eV (31%) too low and the 3 recombinations 0.28 eV (22%) too high. In rev-vdW-DF2, 29 differences between them of over 0.2 eV (0.87 on average) were 58% off, and 86% had the right sign. So rev-vdW-DF2 missed our pass mark (0.2 eV and 25%, with differences under 50% off and 85% right in sign). RPBE met it. Trends between faces are barely tested. No measured case had a halogen, a precursor or a large ligand, or was on Mo or a silicide.", "No measured case had B, Si, P, a bare cluster or a C–C scission, and the error in an energy of formation grows with each atom.", "A random 162 steps were searched again on PET-MAD alone, about three times as hard and from another seed. In rev-vdW-DF2 its top was over 0.1 eV lower (about 14% of a typical barrier) in 24, and that much higher in 11. Only 10 of the lower ones were converged saddles that lead to the products, and those were at most 0.5 eV lower.", "As a test of the program alone, VASP made r²SCAN+rVV10 single points on the same structures for 1099 steps of smaller fragments without spin. Its barriers differed from our DFT code's by a mean 0.004 eV (0.6% of their mean size), and by at most 0.03."], "outcome": "The top is a saddle that was converged on DFT's forces, with a negative curvature along its mode. DFT relaxations from its two sides gave the structures before and after it. Those could stop at 0.05 eV/Å, so either may be a shelf and no true minimum.", "top_above_the_reactants_eV": {"rev-vdW-DF2": 0.23, "r²SCAN+rVV10": 0.29, "optB88-vdW": 0.22, "RPBE": 0.22, "range": "0.07 eV, 29% of their mean size (0.07 eV without RPBE)"}, "reaction_energy_eV": {"rev-vdW-DF2": -0.65, "r²SCAN+rVV10": -0.79, "optB88-vdW": -0.61, "RPBE": -0.61, "range": "0.18 eV, 27% of their mean size (0.18 eV without RPBE)", "signs": "agree"}, "rates": {"about": "By transition-state theory, at kT/h over the highest in free energy of the top and the two sides, with no tunnelling, diffusion or count of equivalent paths. Where two fragments meet, a constant is per site, and is to be multiplied by both coverages. The adsorbate's atoms vibrate harmonically on a rigid slab, with imaginary modes and those under 50 cm⁻¹ raised to that, which understates the entropy of what is loosely bound.", "°C": [200, 300, 400], "forward": {"rev-vdW-DF2_zero_point_change_to_the_top_eV": -0.01, "rev-vdW-DF2_prefactor_over_the_top_at_300_°C_per_s": "2.3e+12", "log10_rate_constant_per_s": {"rev-vdW-DF2": [10.0, 10.4, 10.7], "r²SCAN+rVV10": [9.4, 9.9, 10.3], "optB88-vdW": [10.1, 10.5, 10.8], "RPBE": [10.1, 10.5, 10.8], "range": [0.7, 0.6, 0.5], "range_without_RPBE": [0.7, 0.6, 0.5]}}, "backward": {"rev-vdW-DF2_zero_point_change_to_the_top_eV": -0.03, "rev-vdW-DF2_prefactor_over_the_top_at_300_°C_per_s": "7.3e+12", "log10_rate_constant_per_s": {"rev-vdW-DF2": [3.7, 5.3, 6.5], "r²SCAN+rVV10": [1.7, 3.6, 5.0], "optB88-vdW": [4.2, 5.8, 6.8], "RPBE": [4.3, 5.8, 6.9], "range": [2.6, 2.2, 1.9], "range_without_RPBE": [2.5, 2.2, 1.8]}}}, "in_rev-vdW-DF2": {"apart": {"SiN*": "N to 3 Ir; Si to 3 Ir", "N*": "N to 3 Ir", "Si*": "Si to 3 Ir"}, "along_the_path": {"before": {"eV_against_the_top_on_the_structures_mesh": -0.21, "parting_N1–Si2_Å": 1.83, "bonded": "N to 3 Ir; Si to 3 Ir"}, "top": {"eV_against_the_top_on_the_structures_mesh": 0.0, "parting_N1–Si2_Å": 2.28, "bonded": "N to 3 Ir; Si to 2 Ir"}, "after": {"eV_against_the_top_on_the_structures_mesh": -0.49, "parting_N1–Si2_Å": 3.13, "bonded": "N to 3 Ir; Si to 3 Ir"}}, "at_the_top": {"bonds_to_the_slab_Å": {"N1–Ir(s)": [1.96, 1.99, 2.09], "Si2–Ir(s)": [2.35, 2.39]}, "own_bonds_Å": {"N1–Si2": 2.28}, "bader_charge_e": 0.12, "bader_charges_e": {"N1": -0.87, "Si2": 0.99}, "work_function_eV": {"clean": 5.75, "with_it": 5.59}, "d_band_centre_of_the_bonded_atoms_when_clean_eV": -2.13, "largest_move_of_a_slab_atom_Å": 0.15, "wavenumbers_cm-1": "154i 203 309 353 397 508", "structure_Å": "N1 0.00 0.00 1.30; Si2 0.81 2.02 1.99; Ir(s) 0.09 -1.61 0.12; Ir(s) -1.34 0.78 0.10; Ir(s) 1.54 0.74 0.10; Ir(s) 0.06 3.19 0.09"}}, "run_times": ["a search for a fragment's poses with the learned potential PET-MAD (98 atoms): 225 s on 16 vCPUs (Intel Xeon).", "a search for a step's saddles with the learned potential PET-MAD (98 atoms): 331 s on 16 vCPUs (AMD EPYC).", "rev-vdW-DF2 search for a saddle and its ends in our DFT code, with the learned potential PET-MAD choosing the steps (98 atoms): 879 s on 16 vCPUs (Intel Xeon).", "rev-vdW-DF2 relaxation of a slab in our DFT code (96 atoms): 58 s on 16 vCPUs (AMD EPYC).", "rev-vdW-DF2 single point on a slab in our DFT code, with a search for lower electronic states, 3 runs (96 to 98 atoms): 30 to 1,621 s each on 16 vCPUs (AMD EPYC, Intel Xeon).", "r²SCAN+rVV10 single point on a slab in our DFT code, with a search for lower electronic states, 2 runs (96 to 98 atoms): 206 to 265 s each on 16 vCPUs (AMD EPYC).", "optB88-vdW single point on a slab in our DFT code, with a search for lower electronic states, 2 runs (96 to 98 atoms): 52 to 124 s each on 16 vCPUs (AMD EPYC, Intel Xeon).", "RPBE single point on a slab in our DFT code, with a search for lower electronic states, 2 runs (96 to 98 atoms): 39 to 53 s each on 16 vCPUs (AMD EPYC).", "searches for saddles and their ends with a learned potential, and not DFT (98 atoms): 15 s on one shared H100.", "rev-vdW-DF2 force constants of an adsorbate by finite differences in our DFT code (98 atoms): 466 s on 16 vCPUs (Intel Xeon)."]}